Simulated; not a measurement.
{"formula": "RuTe2", "space_group": "Pa-3", "property": "effective masses", "method": {"name": "r²SCAN without spin–orbit coupling or phonons, as the bare bands' conductivity masses, averaged over each edge's carriers at 300 K", "program": "The DFT code and BoltzTraP2 26.3.1", "known_error": "We have no test on the edges of a gap that may lie between d levels, whose masses depend strongly on the functional."}, "notes": ["The distance to the next band is the least at one k-point, among the states within 0.1 eV of the edge.", "Spin–orbit coupling on its heavy atoms can change the masses markedly.", "Coordinates of k are in the reciprocal axes of the conventional cell.", "The remaining notes are on the crystal's structure and ground state.", "A real form can lie above another if it is made at high pressure or temperature. DFT can also misrank two forms, as r²SCAN puts rutile above anatase, and hcp Co above bcc."], "caution": "Some of these results are doubtful; see the notes after them.", "structure": {"cell": {"a": 6.442}, "sites": [["Ru", "4a", 0, 0, 0], ["Te", "8c", 0.3734, 0.3734, 0.3734]], "relaxed_in": "r²SCAN", "starting_structure": "a measured one from the Crystallography Open Database"}, "values": {"electron_mass_mₑ": 0.29, "electron_density_of_states_mass_mₑ": 0.28, "effective_density_of_conduction_states_at_300_K_per_cm3": 3.6e+18, "conduction_bottom_at": "Γ", "distance_to_the_next_conduction_band_eV": 1.25, "hole_mass_mₑ": 1.7, "hole_density_of_states_mass_mₑ": 9.4, "effective_density_of_valence_states_at_300_K_per_cm3": 7.2e+20, "valence_top_at": "near k = (0.39, 0, 0.35)", "distance_to_the_next_valence_band_eV": 0.0}, "ground_state": {"method": "r²SCAN", "program": "dft", "energy_above_hull_meV_per_atom": 11, "magnetic_order": "none"}, "notes_on_the_results": {"notes": ["The gap of these bands, 0.30 eV, is well under HSE06's with spin–orbit coupling, 0.72, but HSE06 can overstate the gaps of such compounds, so either may be the nearer.", "The remaining notes are on the crystal's structure and ground state.", "The crystal lies 11 meV per atom above another structure of this formula, a measured one (COD 1528256) in space group Pnnm.", "In r²SCAN, a gap as narrow as this crystal's is often half the real one, or less."]}, "run_times": {"this_property": ["r²SCAN single point with band energies, 2 runs (12 atoms, 5×5×5 k-mesh): 7 s (bands at 1 k-point) and 11 s (bands at 22 k-points) on 4 vCPUs (AMD EPYC).", "r²SCAN single point with band energies, 5 runs (12 atoms, 5×5×5 k-mesh): from 12 s (bands at 139 k-points) to 16 s (bands at 320 k-points) on 16 vCPUs (AMD EPYC), summing to 70 s.", "BoltzTraP2, band interpolation and Boltzmann transport (12 atoms, 9 bands, 568 irreducible k-points): 20 s on 4 vCPUs (Intel Xeon).", "Together these used 21 vCPU-minutes."]}}